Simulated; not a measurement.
{"formula": "Sm2O3", "space_group": "C2/m", "property": "relaxed structure and ground state", "method": {"name": "PBE", "program": "our DFT code", "in_general": "The crystal is relaxed with density functional theory in our DFT code, a plane-wave PAW code, using PBE, a GGA functional, with spin. DFT starts from a learned potential's guess (PET-MAD or PET-OMat) where that lies near the starting structure, and from the starting structure too where the guess goes far. A few collinear magnetic orders are tried wherever a moment survives, and the relaxation keeps the starting symmetry unless such an order lowers it. All this is at 0 K, for perfectly ordered crystals, without zero-point energy, spin–orbit coupling, a Hubbard U or long-range dispersion forces.", "caveats": ["Holding 4f in the core can leave false steps in formation energy against La and Lu, which keep it in the valence. We haven't measured them in PBE. A frozen 4f shell overstates the lanthanides' contraction. In our r²SCAN tests against measured cells, insulators' volumes were typically 2% too large with Pr or Nd and 1 to 2% too small with Dy to Tm, against 0.5% too large with Y, La or Lu.", "Our PAW files hold the 4f electrons of Sm in the core, as those of a trivalent ion, so its 4f moments and levels are left out unless a method treats that shell by name."]}, "notes": ["Sm is calculated as trivalent, with its 4f electrons held in the core, so their moment and levels are left out. Its PAW file is pslibrary's, regenerated by Quantum ESPRESSO 7.5's atomic code with an added f projector that was set by agreement with VASP.", "Holding 4f in the core can leave false steps in formation energy against La and Lu, which keep it in the valence. We haven't measured them in PBE. A frozen 4f shell overstates the lanthanides' contraction. In our r²SCAN tests against measured cells, insulators' volumes were typically 2% too large with Pr or Nd and 1 to 2% too small with Dy to Tm, against 0.5% too large with Y, La or Lu."], "structure": {"cell": {"a": 14.394, "b": 3.627, "c": 8.914, "beta": 100.28}, "sites": [["Sm", "4i", 0.1347, 0, 0.4887], ["Sm", "4i", 0.1912, 0, 0.1377], ["Sm", "4i", 0.4674, 0, 0.1872], ["O", "2a", 0, 0, 0], ["O", "4i", 0.0276, 0, 0.6563], ["O", "4i", 0.2955, 0, 0.3758], ["O", "4i", 0.3249, 0, 0.0285], ["O", "4i", 0.3714, 0, 0.7166]], "relaxed_in": "PBE", "starting_structure": "a measured one from the Crystallography Open Database", "before_relaxation": {"space_group": "C2/m", "cell": {"a": 14.197, "b": 3.627, "c": 8.856, "beta": 99.99}, "sites": [["Sm", "4i", 0.1346, 0, 0.49], ["Sm", "4i", 0.19, 0, 0.1378], ["Sm", "4i", 0.4663, 0, 0.1879], ["O", "2a", 0, 0, 0], ["O", "4i", 0.0259, 0, 0.6562], ["O", "4i", 0.2984, 0, 0.3738], ["O", "4i", 0.325, 0, 0.0265], ["O", "4i", 0.3711, 0, 0.7136]]}}, "values": {"volume_Å3_per_atom": 15.26, "density_g_per_cm3": 7.59, "formation_energy_eV_per_atom": -3.379, "band_gap_eV": 3.76, "least_direct_gap_eV": 3.89, "magnetic_order_without_4f_moments": "none"}, "measured": ["Measured at an unlisted temperature: a = 14.197 Å, b = 3.627 Å, c = 8.856 Å and β = 99.99° (Schleid and Meyer, Journal of the Less-Common Metals 149, 73, 1989; COD 1530724). The relaxed volume is 2.0% larger. In the measured cell, the relaxed fractional coordinates put every atom within 0.05 Å of its measured place."], "notes_on_the_results": {"notes": ["Relaxed Sm₂O₃: space group C2/m, 15 atoms in the primitive cell, 15.26 Å³ per atom, 7.59 g/cm³", "Neighbours: Sm1 has 7 O at 2.31 to 2.68 Å. Sm2 has 7 O (6 at 2.31 to 2.49 and 1 at 2.81 Å). Sm3 has 6 O at 2.27 to 2.56 Å [SmO₆ octahedron, uneven bonds, angles 81 to 108°; 1 more O at 3.23 Å]. O1 has 6 Sm (4 at 2.56 and 2 at 2.81 Å). O2 has 4 Sm (2 at 2.28, 1 at 2.33 and 1 at 2.46 Å). O3 has 4 Sm (2 at 2.31, 1 at 2.37 and 1 at 2.68 Å). O4 has 4 Sm (1 at 2.27, 1 at 2.31 and 2 at 2.33 Å). O5 has 5 Sm (1 at 2.33, 2 at 2.49 and 2 at 2.57 Å). The shortest Sm–Sm distance is 3.37 Å.", "Formation energy: −3.379 eV per atom, from rhombohedral Sm (space group R-3m) and O₂ molecules.", "Magnetism: no moments survive from a start with parallel spins. Sm's 4f moment is left out, since its 4f electrons are held in the core.", "Band gap (PBE): 3.76 eV, indirect, from Γ to the zone-boundary point k = (1, 0, 0). The least direct gap is 3.89 eV, at a point near k = (0.88, 0, −0.06). Here k is in the reciprocal axes of the conventional cell."]}, "run_times": {"this_calculation": ["Our DFT code, PBE single point, 2 runs (15 atoms): 16 s (200 k-points) and 17 s (60 k-points, spin-polarised) on 4 vCPUs.", "Our DFT code, PBE relaxation (15 atoms, 60 k-points, 8 steps): 51 s on 4 vCPUs (Intel Xeon).", "Our DFT code, PBE single point with band energies, 3 runs (15 atoms, 60 k-points): from 6 s (bands at 11 k-points) to 23 s (bands at 88 k-points) on 4 vCPUs, summing to 48 s.", "Together these used 8.8 vCPU-minutes."]}}